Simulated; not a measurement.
{"formula": "C7H8AgN3O4", "space_group": "P-1", "property": "electric field gradients and quadrupole couplings", "method": {"name": "r²SCAN+rVV10", "program": "dft", "known_error": "In our tests on 74 crystals, 83 quadrupole couplings of various elements lay typically 10% from the measured ones, and within 25% four times in five, though small ones can be far off."}, "notes": ["The gradients are for atoms at rest. Vzz is the tensor's principal value of largest size. A coupling is the size of eQVzz/h, for the isotope's tabulated quadrupole moment Q (Stone, IAEA, INDC(NDS)-0833, 2021). A site's number counts its element's sites in the structure's order.", "Our tests had no ²H, and no ¹⁴N in a molecule. Where water or a CH₃, NH₃ or NH₄ group turns, a measured coupling is an average, and can be far smaller.", "The remaining notes are on the crystal's structure and ground state.", "r²SCAN+rVV10 puts Cu's and Ag's filled d levels too high, so such a compound's gap is typically 0.6 to 1.1 eV too narrow, and can close."], "caution": "Some of these results are doubtful; see the notes after them.", "values": {"sites": {"Ag1": {"Vzz_1e21_V_per_m2": -26.3, "asymmetry": 0.25}, "Ag2": {"Vzz_1e21_V_per_m2": -14.9, "asymmetry": 0.18}, "C1": {"Vzz_1e21_V_per_m2": 3.72, "asymmetry": 0.16}, "C2": {"Vzz_1e21_V_per_m2": 3.55, "asymmetry": 0.34}, "C3": {"Vzz_1e21_V_per_m2": 2.69, "asymmetry": 0.7}, "C4": {"Vzz_1e21_V_per_m2": 1.09, "asymmetry": 0.87}, "C5": {"Vzz_1e21_V_per_m2": 1.77, "asymmetry": 0.53}, "C6": {"Vzz_1e21_V_per_m2": 3.31, "asymmetry": 0.68}, "C7": {"Vzz_1e21_V_per_m2": 3.38, "asymmetry": 0.28}, "O1": {"Vzz_1e21_V_per_m2": -20.9, "asymmetry": 0.89, "isotope": "17O", "quadrupole_coupling_size_MHz": 12.9, "highest_NQR_line_MHz": 3.48}, "O2": {"Vzz_1e21_V_per_m2": 10.2, "asymmetry": 0.84, "isotope": "17O", "quadrupole_coupling_size_MHz": 6.3, "highest_NQR_line_MHz": 1.71}, "O3": {"Vzz_1e21_V_per_m2": -21.2, "asymmetry": 0.84, "isotope": "17O", "quadrupole_coupling_size_MHz": 13.1, "highest_NQR_line_MHz": 3.56}, "O4": {"Vzz_1e21_V_per_m2": -12.8, "asymmetry": 0.46, "isotope": "17O", "quadrupole_coupling_size_MHz": 7.92, "highest_NQR_line_MHz": 2.29}, "N1": {"Vzz_1e21_V_per_m2": -2.1, "asymmetry": 0.91, "Vzz_axis": "at 61° to its shortest bond (to O)", "isotope": "14N", "quadrupole_coupling_size_MHz": 1.04, "highest_NQR_line_MHz": 1.02}, "N2": {"Vzz_1e21_V_per_m2": -4.64, "asymmetry": 0.11, "Vzz_axis": "at 70° to the line to its nearest atom, an H", "isotope": "14N", "quadrupole_coupling_size_MHz": 2.29, "highest_NQR_line_MHz": 1.78}, "N3": {"Vzz_1e21_V_per_m2": -6.03, "asymmetry": 0.44, "Vzz_axis": "at 88° to the line to its nearest atom, an H", "isotope": "14N", "quadrupole_coupling_size_MHz": 2.98, "highest_NQR_line_MHz": 2.56}, "H1": {"Vzz_1e21_V_per_m2": 2.93, "asymmetry": 0.01, "isotope": "2H", "quadrupole_coupling_size_MHz": 0.202, "highest_NQR_line_MHz": 0.152}, "H2": {"Vzz_1e21_V_per_m2": 3.34, "asymmetry": 0.18, "isotope": "2H", "quadrupole_coupling_size_MHz": 0.231, "highest_NQR_line_MHz": 0.183}, "H3": {"Vzz_1e21_V_per_m2": 2.87, "asymmetry": 0.09, "isotope": "2H", "quadrupole_coupling_size_MHz": 0.199, "highest_NQR_line_MHz": 0.153}, "H4": {"Vzz_1e21_V_per_m2": 3.49, "asymmetry": 0.08, "isotope": "2H", "quadrupole_coupling_size_MHz": 0.241, "highest_NQR_line_MHz": 0.186}, "H5": {"Vzz_1e21_V_per_m2": 3.51, "asymmetry": 0.09, "isotope": "2H", "quadrupole_coupling_size_MHz": 0.243, "highest_NQR_line_MHz": 0.188}, "H6": {"Vzz_1e21_V_per_m2": 3.27, "asymmetry": 0.14, "isotope": "2H", "quadrupole_coupling_size_MHz": 0.226, "highest_NQR_line_MHz": 0.177}, "H7": {"Vzz_1e21_V_per_m2": 3.32, "asymmetry": 0.09, "isotope": "2H", "quadrupole_coupling_size_MHz": 0.229, "highest_NQR_line_MHz": 0.177}, "H8": {"Vzz_1e21_V_per_m2": 2.93, "asymmetry": 0.04, "isotope": "2H", "quadrupole_coupling_size_MHz": 0.202, "highest_NQR_line_MHz": 0.154}}}, "structure": {"cell": {"a": 7.086, "b": 7.184, "c": 9.884, "alpha": 86.62, "beta": 79.41, "gamma": 61.25}, "sites": [["Ag", "1a", 0, 0, 0], ["Ag", "1c", 0, 0.5, 0], ["C", "2i", 0.2436, 0.285, 0.4445], ["C", "2i", 0.2732, 0.3683, 0.198], ["C", "2i", 0.3176, 0.2423, 0.5694], ["C", "2i", 0.3645, 0.3167, 0.3277], ["C", "2i", 0.3547, 0.7491, 0.5362], ["C", "2i", 0.4308, 0.695, 0.6635], ["C", "2i", 0.4783, 0.7776, 0.4218], ["O", "2i", 0.0169, 0.213, 0.6738], ["O", "2i", 0.1036, 0.3489, 0.1959], ["O", "2i", 0.2517, 0.1824, 0.7998], ["O", "2i", 0.3619, 0.4287, 0.0961], ["N", "2i", 0.1887, 0.211, 0.6872], ["N", "2i", 0.267, 0.8867, 0.105], ["N", "2i", 0.311, 0.656, 0.7708], ["H", "2i", 0.0885, 0.2953, 0.438], ["H", "2i", 0.17, 0.6584, 0.7611], ["H", "2i", 0.1973, 0.7633, 0.5295], ["H", "2i", 0.2322, 0.8016, 0.1817], ["H", "2i", 0.2689, 1.0121, 0.146], ["H", "2i", 0.3755, 0.605, 0.858], ["H", "2i", 0.4151, 0.7898, 0.047], ["H", "2i", 0.4222, 0.8144, 0.3244]], "relaxed_in": "r²SCAN+rVV10", "starting_structure": "a measured one from the Crystallography Open Database"}, "ground_state": {"method": "r²SCAN+rVV10", "program": "dft", "energy_above_hull_meV_per_atom": 297, "magnetic_order": "none"}, "notes_on_the_results": {"notes": ["By Löwdin's projections, N1's p orbital along the axis of Vzz holds 1.13 electrons, and the two across it 1.07 each on average; N2's p orbital along the axis of Vzz holds 1.69 electrons, and the two across it 1.35 each on average; N3's p orbital along the axis of Vzz holds 1.62 electrons, and the two across it 1.30 each on average. These counts move charge from anions to cations, so they compare only between sites with like neighbours, and to about 0.03 electron. In our tests such counts followed large changes of a gradient, but not always those of about 10%.", "Where the asymmetry is near 1, Vzz's sign and axis say little.", "The remaining notes are on the crystal's structure and ground state.", "Its volume ends 5% smaller than in the measured structure from which it began. The calculation leaves out thermal and zero-point expansion."]}, "run_times": {"this_property": ["r²SCAN+rVV10 single point with electric field gradients (46 atoms, 100 k-points): 25 s on 16 vCPUs (Intel Xeon).", "r²SCAN+rVV10 single point (46 atoms, 100 k-points): 44 s on 16 vCPUs (Intel Xeon).", "Together these used 18 vCPU-minutes."]}}